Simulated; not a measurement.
{"formula": "Sr3PtBi3", "space_group": "C2/m", "property": "Bader charges", "method": {"name": "r²SCAN+rVV10, with Bader's analysis of the density", "program": "our DFT code", "known_error": "In our tests on over 100 crystals, our DFT code's and VASP's mean charges of an element differed by 0.01 e in the median, and by about 0.3 e at most, in perchlorates, where our DFT code's match a calculation with all the electrons."}, "notes": ["Sites are numbered by element in the order of the structure's list, and are given only where an element's atoms differ by 0.05 e or more.", "A Bader charge is not an oxidation state: in a salt it's usually smaller, and in an alloy it also counts how the atoms share the space.", "Our own script averages the atoms' charges, and gives any maximum of the density on a bond between two like atoms of a non-metal or metalloid to those atoms.", "Electrons between the atoms, as in an electride, count as an atom's unless the density has a maximum there.", "The values leave out spin–orbit coupling."], "values": {"mean_charges_e": {"Sr": 1.36, "Pt": -1.28, "Bi": -0.93}, "charges_of_unlike_sites_e": {"Bi1": -1.39, "Bi2": -0.25, "Bi3": -1.15}, "mean_basin_volumes_Å3": {"Sr": 21.3, "Pt": 31.0, "Bi": 42.7}}, "structure": {"cell": {"a": 12.104, "b": 4.768, "c": 16.146, "beta": 106.98}, "sites": [["Sr", "4i", 0.0408, 0, 0.3876], ["Sr", "4i", 0.0671, 0, 0.915], ["Sr", "4i", 0.2656, 0, 0.2416], ["Pt", "4i", 0.2399, 0, 0.6087], ["Bi", "4i", 0.3396, 0, 0.9178], ["Bi", "4i", 0.3506, 0, 0.4665], ["Bi", "4i", 0.4393, 0, 0.756]], "relaxed_in": "r²SCAN+rVV10", "starting_structure": "a calculated one from the Alexandria database"}, "ground_state": {"method": "r²SCAN+rVV10", "program": "our DFT code", "energy_above_hull_meV_per_atom": 72, "magnetic_order": "none"}, "notes_on_the_results": {"notes": ["The remaining notes are on the crystal's structure and ground state.", "Spin–orbit coupling takes the ground state's density of states at the Fermi level from 0.41 to 0.49 per eV per atom."]}, "run_times": {"this_property": ["Our DFT code, r²SCAN+rVV10 single point with Bader charges (14 atoms, 225 k-points): 28 s on 16 vCPUs (Intel Xeon)."]}}